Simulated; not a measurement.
{"formula": "K2PbVCl6", "space_group": "P-1", "property": "orbital make-up of the electronic states", "method": {"name": "r²SCAN+U+rVV10 (U = 1 eV on V), with Löwdin's projections of the states", "program": "our DFT code", "known_error": "In our tests on eleven compounds of Cr to Ni, VASP's U, which acts on other orbitals than our DFT code's, gave the d states 1 to 9 points more of the valence edge, in one made the lowest empty state another band's, and moved the d states' centre up by up to 0.4 eV and the anion's p down by up to 0.6 in the five where those were compared, while another choice of orbitals often changes a share by 10 to 60% of itself."}, "notes": ["Our DFT code projects the states on free atoms' orbitals, made orthogonal by Löwdin's method, and our own script averages over energy, so counts and shares are approximate.", "A shell's centre is the mean energy of the middle 80% of its filled states, over all its element's atoms, and its marks are the means around their 10% and 90% points. Its count includes its share of the bonds, so a formally empty shell has one too.", "Energies are from the valence-band top, and states are counted down to −17 eV. A shell may have gaps between its marks, so its centre is a mean and needn't be a level. Weight in a distant band can pull a mark far out, and the centre too.", "The U lowers the filled states of the shell that it acts on and raises the empty ones, so these figures depend on its size.", "The shares of the highest filled and the lowest empty state are means over any states that are degenerate with them. Those within 0.3 eV can differ, since a flatter band nearby can outweigh that state.", "The rest of the states lies in shells that aren't named, such as most elements' outer s, or in no orbital, as between the atoms. Most metals' empty p shells aren't projected on, so their neighbours' counts and shares take in part of that weight.", "These states are calculated without spin–orbit coupling, which would split Pb 6p.", "The remaining notes are on the crystal's structure and ground state.", "In our tests on five chlorides and bromides, the gap in r²SCAN with a U was up to 1.5 eV too narrow.", "With spin–orbit coupling a gap in r²SCAN+U+rVV10 is usually too narrow, so it needn't be nearer the real one than the gap without.", "r²SCAN+U+rVV10 can choose the wrong magnetic order, or give one to a crystal that really has none."], "caution": "The crystal's structure or ground state is in some doubt; see the notes after the results.", "structure": {"cell": {"a": 7.16, "b": 7.231, "c": 7.327, "alpha": 90.58, "beta": 118.34, "gamma": 119.2}, "sites": [["K", "2i", 0.4952, 0.2552, 0.7267], ["Pb", "1a", 0, 0, 0], ["V", "1g", 0, 0.5, 0.5], ["Cl", "2i", 0.0206, 0.8087, 0.3422], ["Cl", "2i", 0.0804, 0.7062, 0.8333], ["Cl", "2i", 0.4699, 0.6807, 0.6852]], "relaxed_in": "r²SCAN+U+rVV10 (U = 1 eV on V)", "starting_structure": "a calculated one from the Alexandria database"}, "values": {"filled_shells": {"K 3p": {"electrons_per_atom": 6.0, "centre_eV": -13.49, "lower_mark_eV": -13.5, "upper_mark_eV": -13.4}, "Pb 6s": {"electrons_per_atom": 2.0, "centre_eV": -7.34, "lower_mark_eV": -9.3, "upper_mark_eV": -1.9}, "Pb 6p": {"electrons_per_atom": 1.3, "centre_eV": null, "lower_mark_eV": null, "upper_mark_eV": -3.3}, "V 3d": {"electrons_per_atom": 3.6, "centre_eV": -0.88, "lower_mark_eV": -4.1, "upper_mark_eV": 0.0}, "Cl 3p": {"electrons_per_atom": 5.6, "centre_eV": -3.37, "lower_mark_eV": -4.7, "upper_mark_eV": -2.4}}, "shares_within_0.3_eV_of_the_valence_band_top_percent": {"V 3d": 86, "Cl 3p": 12, "Pb 6p": 1, "the rest": 1}, "shares_within_0.3_eV_of_the_conduction_band_bottom_percent": {"V 3d": 44, "Pb 6p": 38, "Cl 3p": 7, "the rest": 10}, "shares_of_the_highest_filled_state_percent": {"V 3d": 82, "Cl 3p": 15, "Pb 6s": 1, "Pb 6p": 1, "the rest": 1}, "shares_of_the_lowest_empty_state_percent": {"V 3d": 46, "Pb 6p": 38, "Cl 3p": 4, "the rest": 12}}, "ground_state": {"method": "r²SCAN+U+rVV10", "program": "our DFT code", "energy_above_hull_meV_per_atom": 47, "magnetic_order": "antiferromagnetic", "kind_of_order_is_decided_in_this_method": false}, "notes_on_the_results": {"notes": ["Part of Pb 6p lies far down, among the s bands, which pull its lower mark down to −15.6 eV, and can pull its centre too, which comes out at −6.31 eV, so neither is given as a value.", "The highest energy at which K 3p holds most of the states is −13.40 eV, and the next band begins 4.75 eV above that.", "The remaining notes are on the crystal's structure and ground state.", "The magnetic order is undecided, since the lowest states are too close to rank with confidence. The spins lie 7.2 Å or more apart and hardly couple, so they would be paramagnetic at all but the lowest temperatures.", "The gap depends on the order: in r²SCAN+U+rVV10 and on the same k-points, another state, with a net moment of 3.0 μB per formula unit, has a gap that is 0.19 eV narrower."]}, "run_times": {"this_property": ["Our DFT code, r²SCAN+U+rVV10 single point with density of states (20 atoms, 48 k-points, 405-point k-mesh for the density of states, spin-polarised): 3.8 min on 16 vCPUs (AMD EPYC)."]}}